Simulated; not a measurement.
{"formula": "CsTe2O6", "space_group": "R-3m", "property": "effective masses", "method": {"name": "r²SCAN without spin–orbit coupling or phonons, as the bare bands' conductivity masses, averaged over each edge's carriers at 300 K", "program": "The DFT code and BoltzTraP2 26.3.1", "known_error": "In our tests against HSE06 with spin–orbit coupling, r²SCAN's mean masses were 8% off for the electrons of 12 semiconductors and 13% off for the holes of nine, which were mostly too light."}, "notes": ["A carrier's mass is the harmonic mean over directions.", "The distance to the next band is the least at one k-point, among the states within 0.1 eV of the edge.", "Coordinates of k are in the reciprocal axes of the conventional cell."], "structure": {"cell": {"a": 7.317, "c": 18.374}, "sites": [["Cs", "6c", 0, 0, 0.3772], ["Te", "3a", 0, 0, 0], ["Te", "9d", 0.5, 0, 0.5], ["O", "18h", 0.1299, 0.8701, 0.1851], ["O", "18h", 0.1363, 0.8637, 0.9348]], "relaxed_in": "r²SCAN", "starting_structure": "a measured one from the Crystallography Open Database"}, "values": {"electron_mass_mₑ": 0.28, "electron_masses_by_direction_mₑ": {"in the ab plane": 0.7, "along c": 0.13}, "electron_density_of_states_mass_mₑ": 0.39, "effective_density_of_conduction_states_at_300_K_per_cm3": 6e+18, "conduction_bottom_at": "zone-boundary point k = (0, 0, 1.5)", "distance_to_the_next_conduction_band_eV": 1.83, "hole_mass_mₑ": 0.72, "hole_masses_by_direction_mₑ": {"in the ab plane": 3.0, "along c": 0.29}, "hole_density_of_states_mass_mₑ": 4.6, "effective_density_of_valence_states_at_300_K_per_cm3": 2.5e+20, "valence_top_at": "near k = (0.15, 0.15, 1.5)", "distance_to_the_next_valence_band_eV": 1.72}, "ground_state": {"method": "r²SCAN", "program": "dft", "energy_above_hull_meV_per_atom": 0, "magnetic_order": "none"}, "notes_on_the_results": {"notes": ["The valence band comes within 0.02 eV of its top at the zone-boundary point k = (0, 0, 1.5) too.", "The remaining notes are on the crystal's structure and ground state.", "At its size, the gap in r²SCAN is typically 20 to 40% too narrow, by our tests, and can be under half the real one."]}, "run_times": {"this_property": ["r²SCAN single point with band energies, 2 runs (18 atoms, 50 k-points): 10 s (bands at 1 k-point) and 21 s (bands at 32 k-points) on 4 vCPUs (AMD EPYC).", "r²SCAN single point with band energies, 5 runs (18 atoms, 50 k-points): from 13 s (bands at 260 k-points) to 24 s (bands at 261 k-points) on 16 vCPUs (AMD EPYC), summing to 91 s.", "BoltzTraP2, band interpolation and Boltzmann transport (18 atoms, 2 bands, 673 irreducible k-points): 13 s on 4 vCPUs (AMD EPYC).", "Together these used 27 vCPU-minutes."]}}